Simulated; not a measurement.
{"formula": "NiBSe3", "space_group": "C2/m", "property": "band gap under pressure", "method": {"name": "r²SCAN+rVV10, from cells of slightly less and more volume with the shape and atoms relaxed, at 0 K", "program": "dft", "known_error": "In our tests of r²SCAN on nine mostly stiff crystals without moments, the gap's dE/d ln V was on average 1.0 eV from the measured one and its dE/dP 7 meV per GPa, though a soft crystal's error per GPa can be many times that."}, "notes": ["Its molecules, chains or layers are only weakly bound to one another, so the modulus, and any slope per GPa, is rough."], "caution": "Some of these results are doubtful; see the notes after them.", "values": {"gap_slope_with_pressure_meV_per_GPa": -22.4, "gap_slope_with_log_volume_eV": 0.74, "least_direct_gap_slope_with_log_volume_eV": 1.74, "hydrostatic_bulk_modulus_GPa": 33.1}, "structure": {"cell": {"a": 5.802, "b": 10.04, "c": 6.479, "beta": 107.37}, "sites": [["Ni", "4g", 0, 0.1666, 0], ["B", "4i", 0.4543, 0, 0.8637], ["Se", "4i", 0.2383, 0, 0.2329], ["Se", "8j", 0.2473, 0.3298, 0.2311]], "relaxed_in": "r²SCAN+rVV10", "starting_structure": "a calculated one, made by putting other elements into a structure from the Materials Project or the Crystallography Open Database and relaxing it with the learned potential PET-OMat"}, "ground_state": {"method": "r²SCAN+rVV10", "program": "dft", "energy_above_hull_meV_per_atom": 27, "band_gap_eV": 0.11, "magnetic_order": "none"}, "notes_on_the_results": {"notes": ["With 1% less and more volume (steps of 0.01 in ln V), and the shape and atoms relaxed, the pressure changes by +0.35 and −0.31 GPa, which is a bulk modulus of 33.1 GPa. Each 1% of volume changes a by 0.08%, b by 0.09% and c by 0.78%, and the angles too.", "The r²SCAN+rVV10 gap changes by −7 meV when squeezed and by +8 meV when stretched, so dE/d ln V is 0.74 eV and dE/dP is −22.4 meV per GPa.", "The least direct gap changes by −17 meV when squeezed and by +17 meV when stretched, so its dE/d ln V is 1.74 eV and its dE/dP is −52.6 meV per GPa.", "A slope of under 1 eV in the volume is within the method's error, so even its sign is unsure.", "The remaining notes are on the crystal's structure and ground state.", "In r²SCAN+rVV10, a gap as narrow as this crystal's is often half the real one, or less."]}, "run_times": {"this_property": ["r²SCAN+rVV10 relaxation in a fixed cell, 7 runs (10 atoms, 245 k-points): from 10 s (1 step) to 21 s (5 steps) on 16 vCPUs (AMD EPYC), summing to 1.9 min.", "r²SCAN+rVV10 single point with band energies, 3 runs (10 atoms, 135 k-points, bands at 217 k-points): 10 to 17 s each on 16 vCPUs (AMD EPYC), summing to 40 s.", "Together these used 41 vCPU-minutes."]}}